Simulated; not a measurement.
{"formula": "LiSc2SbO6", "space_group": "R3", "property": "relaxed structure and formation energy", "method": {"name": "r²SCAN", "program": "dft", "known_error": "On oxides and halides in our tests, it missed measured formation enthalpies by 0.07 eV per atom and volumes by 1% on average. Its competing phases and elements may have used any of our builds. Put on one zero, their energies agreed within 0.13 meV per atom in nine of ten, but about one magnetic run in fifty ended in another state."}, "notes": ["A learned potential took the relaxation's first steps, and DFT finished it. No distortion of lower symmetry was looked for, except any that an order of spins or orbitals brings, so the crystal may be unstable against one.", "The values with spin–orbit coupling rest on a further run, with no atom moved. All the others leave it out.", "The hull is built from a list of measured and predicted phases of these elements, in the same method. Most of those were relaxed by a learned potential and then loosely by DFT, which in a few left the potential's cell as it was.", "In our tests the cohesive energies of 22 transition metals missed by 0.4 eV per atom on average, and a compound carries its elements' errors in proportion.", "A label such as Sc1 counts that element's sites, in the structure's order.", "The formation energy is relative to bcc Li, hcp Sc (ferromagnetic in r²SCAN, unlike the real metal; the moments lower that metal by about 40 meV per Sc atom), rhombohedral Sb and O₂ molecules.", "Our list of phases has no other structure of this formula, so none was compared.", "The gap in r²SCAN is typically 20 to 30% too narrow, by our tests."], "structure": {"cell": {"a": 5.279, "c": 14.368}, "sites": [["Li", "3a", 0, 0, 0], ["Sc", "3a", 0, 0, 0.2277], ["Sc", "3a", 0, 0, 0.7328], ["Sb", "3a", 0, 0, 0.5299], ["O", "9b", 0.0024, 0.3533, 0.7974], ["O", "9b", 0.0493, 0.6766, 0.289]], "relaxed_in": "r²SCAN", "before_relaxation": {"source": "a calculated one from the Alexandria database", "space_group": "R3", "cell": {"a": 5.336, "c": 14.532}, "sites": [["Li", "3a", 0, 0, 0], ["Sc", "3a", 0, 0, 0.2279], ["Sc", "3a", 0, 0, 0.7328], ["Sb", "3a", 0, 0, 0.53], ["O", "9b", 0.0036, 0.3523, 0.7975], ["O", "9b", 0.0512, 0.6798, 0.2894]]}}, "values": {"formation_energy_eV_per_atom": -2.814, "energy_above_hull_meV_per_atom": 42, "cohesive_energy_eV_per_atom": 5.74, "band_gap_eV": 4.54, "gap_is_direct": false, "least_direct_gap_eV": 4.61, "density_g_per_cm3": 4.52, "volume_Å3_per_atom": 11.56, "magnetic_order": "none", "formation_energy_with_spin_orbit_eV_per_atom": -2.81, "band_gap_with_spin_orbit_eV": 4.54, "least_direct_gap_with_spin_orbit_eV": 4.6, "dimensions_of_bonding": 3, "is_polar": true, "nearest_neighbours_Å": {"Sb–O": 1.97, "Li–O": 2.03, "Sc–O": 2.05}, "neighbours": {"Li": "6 O (3 at 2.03 and 3 at 2.53 Å) [LiO₆ octahedron, uneven bonds, angles 71 to 111°]", "Sc1": "6 O (3 at 2.05 and 3 at 2.20 Å) [ScO₆ octahedron, angles 80 to 103°]", "Sc2": "6 O (3 at 2.08 and 3 at 2.20 Å) [ScO₆ octahedron, angles 74 to 102°]", "Sb": "6 O (3 at 1.97 and 3 at 2.02 Å) [SbO₆ octahedron, angles 82 to 99°]", "O1": "1 Sb at 1.97 Å, 2 Sc at 2.08 and 2.20 Å and 1 Li at 2.53 Å", "O2": "1 Sb at 2.02 Å, 1 Li at 2.03 Å and 2 Sc at 2.05 and 2.20 Å"}, "shortest_distances_of_other_pairs_Å": {"Sc–Sb": 2.91, "Li–Sc": 3.19, "Li–Sb": 3.63, "Sc–Sc": 3.83}, "lowest_mixture_of_other_formulas": [{"formula": "Sc2O3", "space_group": "Ia-3", "share_of_atoms": 0.5, "formation_energy_eV_per_atom": -3.857, "structure_is_from": "the Materials Project"}, {"formula": "LiSbO3", "space_group": "Pnna", "share_of_atoms": 0.5, "formation_energy_eV_per_atom": -1.853, "structure_is_from": "the Materials Project"}], "energy_above_that_mixture_meV_per_atom": 42}, "notes_on_the_results": {"notes": ["Through its 6 O, Li shares a face with 1 Sc, edges with 3 Sc, and corners with 3 Sc and 6 Sb. Through its 6 O, Sc1 shares a face with 1 Li, edges with 3 Sb, and corners with 3 Li and 6 Sc (Sc–O–Sc 127 to 135°). Through its 6 O, Sc2 shares a face with 1 Sb, edges with 3 Li, and corners with 6 Sc (Sc–O–Sc 127 to 135°) and 3 Sb. Through its 6 O, Sb shares a face with 1 Sc, edges with 3 Sc, and corners with 6 Li and 3 Sc.", "No moments survive from a start with parallel spins.", "The band gap is indirect, from a point near k = (0.39, 0.15, 0.4) to Γ. The least direct gap lies at a point near k = (0, 0, 0.14). Here k is in the reciprocal axes of the conventional cell."]}, "run_times": {"relaxation_and_ground_state": ["The learned potential PET-MAD, first guess at the structure, which DFT may not use (10 atoms): 12 s on 4 vCPUs (Intel Xeon).", "r²SCAN single point, 3 runs (10 atoms): from 7 s (4×4×4 k-mesh) to 11 s (7×7×7 k-mesh) on 4 vCPUs (Intel Xeon), summing to 28 s.", "r²SCAN relaxation (10 atoms, 98 k-points, 7 steps): 13 s on 4 vCPUs (Intel Xeon).", "r²SCAN single point with band energies, 3 runs (10 atoms, 98 k-points): from 6 s (bands at 15 k-points) to 12 s (bands at 91 k-points) on 4 vCPUs (Intel Xeon), summing to 28 s.", "r²SCAN+SOC single point with band energies (10 atoms, 4×4×4 k-mesh, bands at 12 k-points): 15 s on 4 vCPUs (Intel Xeon).", "Together these used 6.4 vCPU-minutes."]}}